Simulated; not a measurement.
{"molecule": "YMe3", "what": "The cross section and rate for the ionisation of trimethylyttrium by electrons, with its polarisability, in the gas", "formula": "C3H9Y", "ligands": {"Me": "methyl"}, "about": "Each species is calculated as one molecule in vacuum, in its lowest form found. Molecules are chosen to fill series, and some have never been made.", "series": ["The ions of MMe3, in the gas", "The ions of YX3, in the gas", "The ions of YMeₙ, in the gas", "The ions of YMe₃₋ₙClₙ, in the gas", "The ions of YMe₃₋ₙ(OH)ₙ, in the gas"], "method": {"structure": "The lowest form found of the neutral, a singlet, from starts that the learned potential OrbMol-v2 proposed. It was relaxed in ωB97X-D3(BJ), in PySCF.", "cross_section": "The binary-encounter-Bethe (BEB) model of Kim and Rudd (Phys. Rev. A 50, 3954), a formula with no fitted constant, on the binding and kinetic energies of Hartree–Fock orbitals from PySCF 2.15.1. Those are in def2-TZVP. The level with the largest share (100%) of the orbital that ωB97X-D3(BJ)'s ion lacks is moved to ωB97M-V's vertical ionisation energy, as is any that lies above that, and the others keep Hartree–Fock's energies, which are often too deep. The rates depend strongly on those levels, so they're rougher than the peak. It's the total over all the ions that a collision gives, but leaves out excitation followed by autoionisation. Orbitals of like energies are listed together. Atoms beyond Ne have that basis uncontracted, and SBKJC core potentials, after Huo and Kim (Chem. Phys. Lett. 319, 576). Ionisation from those cores is left out.", "on_G₀W₀'s_levels": "The same sum, on ωB97X-D3(BJ)'s orbitals in that basis, with their binding energies from PySCF's G₀W₀ (density-fitted, by analytic continuation), and with no level moved. Each estimates a band of the photoelectron spectrum, without spin–orbit coupling, though beyond about 20 eV a real band often breaks up into satellites. Levels that DFT puts deeper than 40 eV only keep DFT's energies, and are marked so. A level's make-up is Löwdin's, in the free atoms' orbitals.", "dipole_and_polarisability": "ωB97M-V without its VV10 term, in PySCF, with all electrons in x2c-TZVPPall and diffuse functions. The polarisability is the electronic part alone, from the dipole in small static fields."}, "checks_against_measurements": ["On 1 measured peak cross section of a transition metal's compound, BEB on Hartree–Fock's levels is off by 0.30 Å² (2.0%), but that is too few to judge. BEB on G₀W₀'s levels is off by 9.7%.", "The rates, and the cross sections away from the peak, aren't checked.", "On 23 measured first photoelectron bands of transition metals' compounds (mostly closed shells), G₀W₀ is off by a mean of 0.25 eV (2.6%) and at most 0.7 eV, which passes the limit of 5% that was set beforehand. Their deeper levels aren't checked.", "On 16 measured polarisabilities (of hydrides, halides, three metallocenes and OsO4), ωB97M-V is off by a mean of 0.31 Å³ (3.6%), which passes the limit of 6% that was set beforehand, as do its trends. It had no case like this one, so this counts as unchecked."], "vertical_ionisation_energy_eV": {"ωB97M-V": 8.58, "PBE0-D3(BJ)": 8.18, "r²SCAN-D4": 7.94, "B2GP-PLYP-D3(BJ)": 8.38, "CCSD(T)": 8.57}, "Hartree–Fock_orbitals_[binding_eV,kinetic_eV,electrons]": [[9.3, 30.4, 4, "moved to the ionisation energy"], [10.1, 25.9, 2], [13.6, 24.5, 8], [13.8, 23.8, 4], [23.7, 32.3, 6], [35.2, 36.0, 6], [60.4, 24.4, 2], [303.6, 435.9, 6]], "BEB_cross_section_Å²": {"10 eV": 0.569, "12 eV": 1.64, "15 eV": 3.58, "20 eV": 7.2, "30 eV": 11.6, "50 eV": 14.7, "70 eV": 15.1, "100 eV": 14.4, "200 eV": 11.1, "500 eV": 6.35, "1000 eV": 3.81}, "its_peak": {"eV": 66, "Å²": 15.2}, "BEB_rate_coefficient_for_Maxwellian_electrons_m³_per_s": {"kT = 2 eV": {"value": 8.1e-16, "with_the_methods'_highest_and_lowest_ionisation_energies": [8.1e-16, 1.2e-15]}, "kT = 3 eV": {"value": 5.2e-15, "with_the_methods'_highest_and_lowest_ionisation_energies": [5.2e-15, 6.6e-15]}, "kT = 5 eV": {"value": 2.8e-14, "with_the_methods'_highest_and_lowest_ionisation_energies": [2.8e-14, 3.2e-14]}, "kT = 10 eV": {"value": 1.2e-13, "with_the_methods'_highest_and_lowest_ionisation_energies": [1.2e-13, 1.3e-13]}}, "on_G₀W₀'s_levels": {"G₀W₀_levels_[binding_eV,kinetic_eV,electrons,make-up]": [[8.6, 31.3, 4, "73% C 2p"], [9.4, 26.2, 2, "73% C 2p"], [12.9, 25.0, 8, "57% C 2p, 39% H 1s"], [13.1, 24.2, 4, "56% C 2p, 37% H 1s"], [20.8, 33.1, 6, "50% C 2s, 42% H 1s"], [31.9, 35.8, 4, "96% Y 4p"], [32.5, 36.4, 2, "99% Y 4p"], [53.5, 24.5, 2, "97% Y 4s", "DFT's"], [277.9, 435.6, 6, "99% C 1s", "DFT's"]], "BEB_cross_section_Å²": {"10 eV": 0.637, "12 eV": 1.76, "15 eV": 4.13, "20 eV": 7.95, "30 eV": 12.7, "50 eV": 16.0, "70 eV": 16.4, "100 eV": 15.5, "200 eV": 11.9, "500 eV": 6.78, "1000 eV": 4.07}, "its_peak": {"eV": 65, "Å²": 16.4}, "BEB_rate_coefficient_for_Maxwellian_electrons_m³_per_s": {"kT = 2 eV": 8.9e-16, "kT = 3 eV": 5.8e-15, "kT = 5 eV": 3.1e-14, "kT = 10 eV": 1.4e-13}, "agreement": "Its first level, at 8.62 eV, is within 1% of ωB97M-V's vertical ionisation energy without its spin–orbit shift. Its peak is 8% above that on Hartree–Fock's levels, and its rate at kT = 3 eV is 11% above theirs."}, "in_ωB97M-V": {"dipole_moment_D": 3.32, "mean_polarisability_Å³": 12.8}, "atoms_in_ωB97X-D3(BJ)_Å": "Y 0.000 0.000 0.000; C 1.396 -1.828 -0.473; H 2.122 -1.593 -1.276; H 1.991 -2.127 0.412; H 0.866 -2.745 -0.803; C -0.102 0.586 2.272; H 0.136 1.656 2.428; H 0.626 0.010 2.878; H -1.089 0.423 2.749; C 0.251 1.820 -1.462; H 1.103 1.675 -2.155; H -0.629 2.028 -2.103; H 0.452 2.761 -0.911", "run_times": ["ωB97X-D3(BJ) relaxations of a neutral species, with its vibrations, and its single points in four functionals and with spin–orbit coupling, and its ions at that structure, its Hartree–Fock orbitals and its dipole in small fields, in PySCF (13 atoms): 613 s on 4 vCPUs (AMD EPYC).", "ωB97X-D3(BJ) single points of a neutral and its cation, with the neutral's Hartree–Fock orbitals and G0W0 levels, in PySCF (13 atoms): 55 s on 4 vCPUs (AMD EPYC)."]}